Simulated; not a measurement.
{"property": "capture of carriers at a defect's level", "host": "bixbyite Y₂O₃", "formula": "Y2O3", "space_group": "Ia-3", "defect": "Si on a site of Y", "symbol": "Si_Y", "level": "(-1/-2)", "lies_on": "site 2 of Y's 2 kinds (6 O at a mean 2.28 Å in the crystal)", "method": "Every value is calculated by DFT, and not measured, in our plane-wave PAW DFT code. Each is under its method's name: the screened hybrid HSE06; DD-r²SCAN, which is r²SCAN with a share of 1/ε∞ = 0.267 of unscreened exact exchange; the middle-range hybrid HISS; or plain r²SCAN, whose gap is too narrow. The cell has 160 sites, on r²SCAN's lattice, with one mean-value k-point and smooth cutoffs centred on 510 eV (HSE06 and HISS) and 540 eV (DD-r²SCAN and r²SCAN). Each charge's start came from a search of many sites, shapes and spins in r²SCAN and HSE06, on an earlier build. HSE06 relaxed those starts. To find two states that a downhill path joins, one charge's structure is then given the other charge and relaxed. Each method relaxed both states at those spins, and followed each along the line through the minima, with closed shells kept unpolarised. Lower electronic states were searched for at both minima's structures, and not at the other points. The points take a looser SCF tolerance than the default, which moved a test's energy by under 0.2 meV. Where the carrier leaves its orbital on the defect, the difference of the two curves is extended as a straight line. Levels have Kumagai and Oba's correction (Phys. Rev. B 89, 195205), and count from that method's own band edges. The ions beyond the cell are added, as a second vibration that a point charge displaces, to the relaxation energies, Huang–Rhys factors, light, barriers and cross-sections. Cross-sections follow Alkauskas, Yan and Van de Walle (Phys. Rev. B 90, 075202), on each method's anharmonic curves. All take HSE06's electron–phonon coupling with the bands within 26 meV of the edge, uncorrected for the cell's charge, and a point charge's Sommerfeld factor at HSE06's harmonic mean mass. That analysis is by our own code. There is no spin–orbit coupling, dispersion term, vibrational entropy or narrowing of the gap by vibrations.", "lab_check": {"result": "This kind missed most of the marks that were set before it was compared with measurements. Only its levels passed. The figures are HSE06's, mostly for Si, Ge and GaN, and no gate oxide or silicon nitride was checked.", "levels": "Passed in HSE06 and DD-r²SCAN, and missed in the other two. 55 of 57 were found, and missed by 0.13 eV on average (10% of the gap), and by up to 0.67. DD-r²SCAN's missed by 0.13, HISS's by 0.18 and r²SCAN's by 0.28. Differences within a host missed by 0.14 eV, which is 90% of their mean size, though those over 0.2 eV had the right sign in 93% of pairs. The only three in oxides (Ga₂O₃ and ZnO) were all about 0.4 eV too shallow (34 to 71% of their depth). HSE06's gaps of GaN and AlN are 8% too narrow, and the other hybrids' 5 to 16% too wide. Oxides' gaps may be further off.", "relaxation_energies": "Missed. 20 were too large by 0.17 eV on average (53% of the measured mean), as an offset and not a factor, and the other hybrids' were larger still. In GaN about 0.07 eV of that comes from how the measured ones are defined. Changes within a host were good to 28%, and those over 0.1 eV had the right sign in 96% of pairs. Ten phonon energies were 37% too low, largely as they leave out the ions beyond the cell.", "light": "Missed. All 16 energies were too low, by 0.45 eV on average (17%; DD-r²SCAN's missed by 12% and HISS's by 11%) and by up to 1.3 in ZnO, though changes over 0.2 eV within a host all had the right sign. Ten widths in GaN were within 11% on average, but their order was unreliable.", "cross_sections": "Missed badly. 30 of 44 got a value. The 16 that release under three times their relaxation energy were off by a median factor of 10, and by up to 10⁵. The other 14 were off by a median factor of about 6,000, and by up to 10¹⁰ or more, nearly all too low, as were all 7 at attractive centres.", "barriers": "Missed. The cross-sections' own had a value for only 11, which missed by 0.02 eV on average, or as much as their size. Of the 16 classical barriers on the curves, 8 were under 0.1 eV, and the rest were 0.12 to 2.3 eV. So a high barrier or a small cross-section here doesn't show that the real capture is slow."}, "known_error": "A random sample, of 69 levels of 25 defects, was repeated in HSE06 in a cell about twice as large, at one k-point. In gaps over 2 eV the levels moved by 0.3% of the gap on average, the relaxation energies by 1.5% of their mean and the barriers by 5% of theirs. In narrower gaps those were 1.3%, 7% and 27%, the last mostly in a few cases. Cross-sections typically moved under twofold, but at worst by over 10⁵ (in Ge). By the later, fuller set of those repeats, about one in nine distances between the minima, and one in seven Huang–Rhys factors, moved by 10% or more. Searching 26 crossings in all coordinates changed their barriers by about 20% of their mean, and lowered 5 by over 0.1 eV. In a small cell, VASP's HSE06 repeated 172 sums of the two relaxation energies to 0.3% of their mean in the wider gaps, and to 0.5% in the narrower. In one more it ended in another electronic state, and was 55% higher. A barrier that rests on an extended curve is rough. Searching 61 defects again, with three times the random moves, found a lower state at 7 of their 183 stable charges (4%).", "definitions": "Q is the mass-weighted distance along the straight line from the higher charge's minimum (x = 0) to the lower's (x = 1). A charge's relaxation energy is its energy at the other's structure above its own minimum. Its phonon energy is from the cell's curvature along Q about that minimum, and its Huang–Rhys factor counts the phonons in its relaxation. A barrier on the curves is the least classical energy at which the two states meet, with the carrier at its band's edge. Tunnelling or a crossing off the line can make a real activation energy far lower, and a repulsive centre's field adds to it. Marcus's is (released − λ)²/4λ, for the mean relaxation energy λ, where the two are within twofold. A capture is inverted if it releases more than the final charge's relaxation energy. Light's energies are vertical ones, between the level and that band's edge. They're given where they lie in the gap and both charges keep the carrier on the defect, and don't show that it glows. A width is at half height, for a Gaussian. It takes one vibration along the line for all those in the cell, and so is narrower than they would give wherever soft and stiff ones both take part. A cross-section is for direct capture by many phonons alone, into one final structure, and is the coefficient over √(3kT/m), with the density-of-states mass. It leaves out capture through excited or hydrogen-like states, other vibrations, Auger capture and light, so a real one can be far larger. The carrier is taken to be in its band, though many oxides trap holes by themselves. A host's atom between the sites, with an empty site beside it, has sometimes just swung aside by about 1 Å, with its bonds whole. A small v is a vacancy.", "notes_with_values_in_HSE06_unless_they_name_another_method": ["In this host HSE06 traps a hole with no defect, about 0.13 eV from its band's edge. So a defect binds one only by as much as its level is deeper than that.", "Some of these results are doubtful; see the notes after them."], "band_gap_eV": {"HSE06": 5.66, "DD-r²SCAN": 6.82, "HISS": 6.42, "r²SCAN": 4.67}, "level_above_valence_band_eV": {"HSE06": 4.81, "DD-r²SCAN": 5.5, "HISS": 5.45, "r²SCAN": 4.01}, "distance_between_the_minima_u½Å": {"HSE06": 2.47, "DD-r²SCAN": 2.45, "HISS": 2.46, "r²SCAN": 2.43}, "longest_move_of_an_atom_Å": {"HSE06": 0.15, "DD-r²SCAN": 0.15, "HISS": 0.15, "r²SCAN": 0.15}, "part_of_each_relaxation_energy_from_ions_beyond_the_cell_eV": 0.29, "states": [{"charge": -1, "net_spin_μB": 0, "structure_in_HSE06": "One Si lies between the sites, with 2 O at 1.63 to 1.64 Å. A 6-fold site of Y is empty, 1.24 Å from the Si.", "relaxation_energy_eV": {"HSE06": 1.06, "DD-r²SCAN": 1.1, "HISS": 1.12, "r²SCAN": 0.99}, "phonon_energy_meV": {"HSE06": 32, "DD-r²SCAN": 34, "HISS": 34, "r²SCAN": 32}, "Huang_Rhys_factor": {"HSE06": 28.0, "DD-r²SCAN": 28.0, "HISS": 28.0, "r²SCAN": 26.0}}, {"charge": -2, "net_spin_μB": 1, "structure_in_HSE06": "One Si lies between the sites, with 2 O at 1.71 to 1.72 Å. A 6-fold site of Y is empty, 1.11 Å from the Si.", "relaxation_energy_eV": {"HSE06": 1.05, "DD-r²SCAN": 1.1, "HISS": 1.13, "r²SCAN": 0.98}, "phonon_energy_meV": {"HSE06": 33, "DD-r²SCAN": 34, "HISS": 34, "r²SCAN": 32}, "Huang_Rhys_factor": {"HSE06": 27.0, "DD-r²SCAN": 28.0, "HISS": 28.0, "r²SCAN": 25.0}}], "electron_capture": {"reaction": "Si_Y(-1) + e⁻ → Si_Y(-2)", "centre": "repulsive", "energy_released_eV": {"HSE06": 0.84, "DD-r²SCAN": 1.31, "HISS": 0.97, "r²SCAN": 0.66}, "barrier_on_the_curves_eV": {"HSE06": 0.01, "DD-r²SCAN": 0.01, "HISS": 0.01, "r²SCAN": 0.03}, "Marcus's_barrier_eV": {"HSE06": 0.01, "DD-r²SCAN": 0.01, "HISS": 0.01, "r²SCAN": 0.03}, "emitted_light_eV": {"DD-r²SCAN": 0.21}, "absorbed_light_that_frees_the_carrier_eV": {"HSE06": 1.9, "DD-r²SCAN": 2.41, "HISS": 2.09, "r²SCAN": 1.65}, "doubts_on_the_cross_section": "The coupling along the line is very weak, as it is where symmetry forbids it, so other vibrations, or a band just past the edge, may carry the capture.", "direct_multiphonon_cross_section_at_300_K_cm²": {"HSE06": 5.8e-19, "DD-r²SCAN": 7.3e-19, "HISS": 6.8e-19, "r²SCAN": 3.2e-19}, "its_range_among_the_hybrids_in_decades": 0.1, "in_HSE06": {"coupling_eV_per_u½Å": 0.0021, "coupling_taken_at": "Si_Y(-2)", "Sommerfeld_factor_at_300_K": 0.015, "coefficient_at_300_K_cm³_per_s": 9.4e-12, "cross_section_cm²": {"150 K": 1.9e-19, "450 K": 8.8e-19}, "its_activation_energy_near_300_K_eV": 0.03}}, "hole_capture": {"reaction": "Si_Y(-2) + h⁺ → Si_Y(-1)", "centre": "attractive", "energy_released_eV": {"HSE06": 4.81, "DD-r²SCAN": 5.5, "HISS": 5.45, "r²SCAN": 4.01}, "barrier_on_the_curves_eV": {"HSE06": "over 2.5", "DD-r²SCAN": "over 2.5", "HISS": "over 2.5", "r²SCAN": "over 2.5"}, "Marcus's_barrier_eV": {"HSE06": "over 2.5", "DD-r²SCAN": "over 2.5", "HISS": "over 2.5", "r²SCAN": 2.33}, "emitted_light_eV": {"HSE06": 3.76, "DD-r²SCAN": 4.4, "HISS": 4.33, "r²SCAN": 3.02}, "its_width_at_0_K_eV": {"HSE06": 0.5, "DD-r²SCAN": 0.52, "HISS": 0.52, "r²SCAN": 0.49}, "absorbed_light_that_frees_the_carrier_eV": {"DD-r²SCAN": 6.6}, "doubts_on_the_cross_section": "In HSE06 the capture releases over three times its relaxation energy, where one vibration gives far too little, and other routes usually take over. An attractive centre often captures much faster through its hydrogen-like states.", "direct_multiphonon_cross_section_at_300_K_cm²": {"HSE06": "under 1e-24", "DD-r²SCAN": "under 1e-24", "HISS": "under 1e-24", "r²SCAN": "under 1e-24"}, "in_HSE06": {"coupling_eV_per_u½Å": 0.0064, "coupling_taken_at": "Si_Y(-1)", "Sommerfeld_factor_at_300_K": 40.0}}, "agreement_between_methods": {"the_level_lies": {"in the gap's upper half": "HSE06, DD-r²SCAN, HISS and r²SCAN"}, "the_lower_barrier_on_the_curves_is": {"the electron's": "HSE06, DD-r²SCAN, HISS and r²SCAN"}, "the_electron's_capture_is": {"not inverted": "HSE06, HISS and r²SCAN", "inverted": "DD-r²SCAN"}, "the_hole's_capture_is": {"inverted": "HSE06, DD-r²SCAN, HISS and r²SCAN"}, "range_of_λ_among_the_hybrids_as_percent_of_its_mean": 6}, "atoms_in_HSE06": {"orbital_that_takes_the_carrier": "By Löwdin's projections at x = 0.5 and one k-point, which can make like atoms differ, it has 57% on Si1 (mostly p), 9% on Y2 (mostly d) and 6% on Y1 (mostly d), and 1% on the half of the atoms that is furthest from the defect.", "bonds_and_near_distances_that_change_most_Å_from_-1_to_-2": ["Y1–O1 2.536 → 2.388", "Y2–O2 2.516 → 2.391", "Y1–O8 2.206 → 2.294", "O2–Si1 1.639 → 1.724", "O1–Si1 1.632 → 1.713", "Y2–O7 2.193 → 2.272"], "columns": "atom | place at x = 0, in Å from the defect's middle | move to x = 1, in Å | moments at x = 0 and 1, in μB | Bader charges likewise", "nearest_atoms": ["Si1 | 0.53 0.26 0.19 | -0.13 -0.04 -0.01 | 0.00 0.48 | 1.70 1.10", "O1 | 1.10 0.56 -1.31 | 0.03 0.05 -0.01 | 0.00 0.05 | -1.64 -1.63", "O2 | 1.06 -1.19 0.75 | 0.04 -0.05 0.03 | 0.00 0.06 | -1.64 -1.63", "O3 | -1.87 1.39 -1.54 | -0.09 0.06 -0.08 | 0.00 0.02 | -1.47 -1.47", "O4 | -1.92 -1.90 1.21 | -0.04 -0.05 0.03 | 0.00 0.02 | -1.46 -1.47", "O5 | -1.52 -1.79 -2.04 | -0.04 -0.02 -0.04 | 0.00 0.01 | -1.45 -1.45", "O6 | -1.69 1.34 1.81 | -0.07 0.07 0.09 | 0.00 0.01 | -1.44 -1.44", "Y1 | 2.54 2.48 -0.50 | -0.07 -0.09 0.03 | 0.00 0.07 | 2.21 2.20", "Y2 | 2.53 -0.21 2.54 | -0.08 0.06 -0.11 | 0.00 0.10 | 2.22 2.19", "O7 | 3.87 0.80 3.96 | -0.01 0.01 -0.02 | 0.00 0.00 | -1.48 -1.49", "O8 | 3.86 4.02 -1.36 | -0.02 -0.02 0.01 | 0.00 0.00 | -1.49 -1.49"]}, "curves_in_HSE06": {"columns": "x | Q in u½Å | the cell's energy in eV above its own minimum, of Si_Y(-1) | of Si_Y(-2). Brackets mark a point that the curve leaves out, as one charge's electrons are changing their state there or before it, and a dash one that wasn't obtained.", "points": ["-1.86 | -4.60 | 2.594 | –", "-1.36 | -3.36 | 1.396 | –", "-0.89 | -2.19 | 0.598 | –", "-0.43 | -1.06 | 0.140 | (1.442)", "0.00 | 0.00 | 0.000 | 0.761", "0.25 | 0.62 | 0.048 | 0.434", "0.50 | 1.23 | 0.191 | 0.195", "0.75 | 1.85 | 0.429 | 0.049", "1.00 | 2.47 | 0.762 | 0.000", "1.42 | 3.51 | 1.538 | 0.142", "1.87 | 4.61 | 2.637 | 0.601", "2.32 | 5.74 | 4.046 | 1.400", "2.80 | 6.92 | 5.822 | 2.599"]}, "host_crystal": {"primitive_cell_Å": ["5.3045 5.3045 5.3045", "5.3045 -5.3045 -5.3045", "-5.3045 5.3045 -5.3045"], "supercell_matrix": [[-1, 1, 0], [0, -1, 1], [1, 2, 1]], "nearest_image_Å": 15, "means_over_directions_in_r²SCAN": {"optical_permittivity": 3.75, "static_permittivity": 12.8, "mean_longitudinal_optical_phonon_meV": 74}, "masses_of_one_band_and_valley_in_HSE06": {"electron": {"density_of_states": 0.52, "harmonic_mean": 0.52}, "hole": {"density_of_states": 2.9, "harmonic_mean": 2.5}}}, "notes_on_the_results": {"notes_with_values_in_HSE06_unless_they_name_another_method": ["This Si_Y(-1) lies 0.66 eV above the lowest that was found at that charge, and so is metastable. The level between the two charges' lowest states is at 5.47 eV from the valence band's edge.", "In Si_Y(-1), Si has left its site.", "In Si_Y(-2), Si has left its site."]}, "run_times": ["HSE06 relaxation and search for lower electronic states in our DFT code, 4 runs (160 atoms): 28 to 40 s each on one H100.", "HSE06 in our DFT code: both charges' relaxations, the points of both curves, and the searches for lower electronic states (160 atoms): 205 s on one H100.", "HSE06 relaxation of the perfect supercell, and band edges in the primitive cell, in our DFT code (160 atoms): 20 s on one H200.", "HSE06 electron–phonon couplings with the band edges in our DFT code (160 atoms): 298 s on one H100.", "DD-r²SCAN in our DFT code: both charges' relaxations, the points of both curves, and the searches for lower electronic states (160 atoms): 332 s on one H100.", "DD-r²SCAN relaxation of the perfect supercell, and band edges in the primitive cell, in our DFT code (160 atoms): 20 s on one H200.", "HISS in our DFT code: both charges' relaxations, the points of both curves, and the searches for lower electronic states (160 atoms): 317 s on one H100.", "HISS relaxation of the perfect supercell, and band edges in the primitive cell, in our DFT code (160 atoms): 37 s on one H200.", "r²SCAN in our DFT code: both charges' relaxations, the points of both curves, and the searches for lower electronic states (160 atoms): 1,525 s on 32 vCPUs (AMD EPYC 9755).", "r²SCAN relaxation of the perfect supercell, and band edges in the primitive cell, in our DFT code (160 atoms): 18 s on 32 vCPUs (AMD EPYC)."]}